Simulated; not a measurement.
{"formula": "Ba2Sr2Pt", "space_group": "P4/mmm", "property": "plasma frequency and Fermi velocity", "method": {"name": "r²SCAN", "program": "The DFT code and BoltzTraP2 26.3.1", "known_error": "In our tests on 28 metals, its plasma frequencies missed the measured ones by 13% in the median and were mostly too high, most of all in the magnets Fe and FeSn, at 1.7 and 2.6 times the measured."}, "notes": ["BoltzTraP2 interpolated the bands from 224 irreducible k-points. The sums over the Fermi surface are at 300 K, without spin–orbit coupling. The plasma frequency is Drude's, unscreened. All electrons are taken to have one mean free path λ, which isn't calculated. Correlations that make electrons heavier are left out."], "values": {"plasma_frequency_eV": 2.63, "rms_fermi_velocity_1e5_m_per_s": 4.28, "resistivity_times_mean_free_path_1e-16_ohm_m2": 32.2, "lowest_plasma_frequency_eV": 2.56, "highest_plasma_frequency_eV": 2.66, "resistivity_times_mean_free_path_along_best_axis_1e-16_ohm_m2": 31.0, "resistivity_times_mean_free_path_along_worst_axis_1e-16_ohm_m2": 34.9}, "structure": {"cell": {"a": 6.301, "c": 6.142}, "sites": [["Ba", "2e", 0, 0.5, 0.5], ["Sr", "1a", 0, 0, 0], ["Sr", "1c", 0.5, 0.5, 0], ["Pt", "1b", 0, 0, 0.5]], "relaxed_in": "r²SCAN", "starting_structure": "a calculated one from the Alexandria database"}, "ground_state": {"method": "r²SCAN", "program": "dft", "energy_above_hull_meV_per_atom": 35, "magnetic_order": "none"}, "notes_on_the_results": {"notes": ["The plasma frequency is 2.66 eV in the ab plane and 2.56 along c, with a root mean square of 2.63. On their own k-mesh, these sums have 0.71 states per eV and atom at the Fermi level.", "The resistivity times λ is 31.0 × 10⁻¹⁶ Ω m² in the ab plane and 34.9 along c, with a harmonic mean of 32.2.", "The remaining notes are on the crystal's structure and ground state.", "Another structure of this formula, one from Alexandria in space group C2/m, lies 24 meV per atom below the crystal."]}, "run_times": {"this_property": ["r²SCAN single point with band energies, 2 runs (5 atoms, 200 k-points): 17 s (bands at 100 k-points) and 26 s (bands at 42 k-points) on 4 vCPUs (Intel Xeon).", "r²SCAN single point with band energies, 3 runs (5 atoms, 200 k-points): from 8 s (bands at 224 k-points) to 12 s (bands at 320 k-points) on 16 vCPUs (Intel Xeon), summing to 28 s.", "BoltzTraP2, band interpolation and Boltzmann transport, 3 runs (5 atoms, 4 bands): from 2 s (100 irreducible k-points) to 3 s (42 irreducible k-points) on 4 vCPUs (AMD EPYC), summing to 7 s.", "Together these used 11 vCPU-minutes."]}}